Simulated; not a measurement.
{"property": "XPS core-level shifts at a defect", "host": "SiGe, ordered as zinc blende (the real alloy is random)", "formula": "SiGe", "space_group": "F-43m", "defect": "Tc on a site of Si", "symbol": "Tc_Si(-1)", "charge": -1, "series": ["Core-level shifts of the host's atoms around a guest on a site of Si in SiGe, ordered as zinc blende (the real alloy is random)"], "method": "Every value is calculated by DFT, and not measured, in the plane-wave PAW program VASP 6.6.1. The cell has 216 sites, on a lattice from r²SCAN in our DFT code, with one mean-value k-point, a cutoff of 410 eV, a finer grid for the density than usual and the PAW files Ge_GW, Si_GW and Tc_pv. The Ge that gets a hole has Ge_d_GW instead, whose d shell is in the valence, both with the hole and without, but not in the relaxation or the table of atoms. The start is the lowest state of this charge in an earlier search of many sites, shapes and spins, in r²SCAN and HSE06. Its relaxation is in the meta-GGA r²SCAN, as a closed shell. That state's bonds, charges and core levels are used to choose at most three atoms, within 5.5 Å of the defect. On that structure, r²SCAN, the screened hybrid HSE06 and the GGA PBEsol give each one's binding energy as the difference of two total energies (ΔSCF), without and with a whole core hole. Its electron leaves the cell, the valence electrons relax, and the atoms and the other core electrons are held. The hole has no spin, and there is no spin–orbit coupling. Such an energy holds a constant of the PAW file, so only its shift is given, from a reference in the same supercell. Our own code aligns each cell with the perfect one by its far atoms' core levels, and takes out the potential of a charged defect's images, as Kumagai and Oba's point charges (Phys. Rev. B 89, 195205) in the crystal's calculated static permittivity. Bader charges are from critic2, with the smooth valence density summed in the whole density's basins, so they can differ from all-electron ones. The warm-ups start from neutral atoms' density, which in a charged cell draws a harmless warning from VASP's mixer (BRMIX).", "definitions": "A positive shift is to a higher binding energy. It's that between two peaks of one sample, with one Fermi level, in the limit of few defects. A defect that moves the Fermi level also moves all the peaks together, which isn't counted. A charged defect's own potential is counted, with no screening by free carriers or by a nearby defect of the other sign. The initial-state part is from the Kohn–Sham core level in the ground state, and the screening part is the rest, which is negative where the electrons screen the hole better than at the reference. The final state is the one that an SCF with a closed shell reached, and there are no satellites, widths or intensities. Few atoms lie beside a dilute defect, so a shift doesn't show that its peak could be seen. A small v is a vacancy.", "lab_check": "This method missed its lab check, whose mark was a mean miss of 25%. On 36 shifts of a host's atom with one or two known bonds changed, r²SCAN's mean miss was 0.63 eV, or 56% of the measured shifts' mean size (59% in HSE06 and 52% in PBEsol). Of the 34 that were measured at 0.3 eV or more, it gave 33 the right sign and 1 almost no shift, but it gave the smaller shift of Si–H in silicon the wrong sign. All are lines of O, C, Si, Ge or As, so no metal's line was checked, and none was measured at a lone defect in a bulk crystal. They are of the same bond at a surface, at an interface or in a film, where its strain, screening and charge differ. Our shift was too large in 13 of the 14 where our defect was charged (mostly O–H), and too small in 15 of the 22 where it was neutral. On 6 shifts between two forms of a guest, mostly in heavily doped or implanted samples, r²SCAN's mean miss was 2.55 eV (89%), with every sign right. Most of that miss is from two shifts in SiO₂ between forms of opposite charge, which it made about 2.5 times too large.", "known_error": "In our tests in r²SCAN, a cell about twice as large moved 35 shifts at 16 charged defects by a mean 0.02 eV (1.5% of their mean size) and at most 0.08, and 12 shifts at 6 neutral ones by a mean 0.04 eV (6%) and at most 0.15, at a deep defect in silicon. A cutoff of 600 eV with harder PAW files for the light elements moved 20 shifts by a mean 0.01 eV (0.7%). Like atoms' core levels in the perfect cells differ by up to 0.04 eV, and mostly by under 0.01, so a shift of under 0.1 eV means little. Searching 47 defects again, with three times the random moves, found a state that was over 0.1 eV lower at 5 of their 154 stable charges (3%), all in oxides.", "notes": ["Tc's own line isn't given, as this defect is the reference for Tc's other forms in this crystal.", "With one k-point, atoms that should be alike beside a deep defect in silicon can differ in their places and shifts, and the most shifted of them is the one given. This host's narrow gap probably gives it the same error.", "In our tests on a few gas molecules, the frozen core of this PAW file for Si made Si 2p shifts about 10% larger than all-electron ΔSCF's in PySCF with bonds to F or Cl, and about 20% with bonds to O."], "lines": [{"line": "Ge 2p", "atom": "Ge5", "which": "the Ge whose bonds the defect changes most, or one of several such, which is on or near a site of its own, 2.4 Å from the nearest part of the defect", "neighbours_in_r²SCAN": "1 Tc at 2.39 Å and 3 Si at 2.40 Å", "against": "the line of Ge in the perfect crystal", "shift_eV": {"r²SCAN": -0.82, "HSE06": -0.84, "PBEsol": -0.75}, "agreement_between_methods": "The three methods agree on the sign. They span 0.09 eV, or 11% of their mean size.", "parts_in_r²SCAN_eV": {"initial_state": -0.76, "screening": -0.06}, "alignment_and_images_included_in_r²SCAN_eV": -0.19, "reference_sites_in_r²SCAN": [{"neighbours": "4 Si at 2.40 Å", "Bader_charge_e": -0.35}]}, {"line": "Si 2p", "atom": "Si16", "which": "of the Si at and around the defect, the one with the largest initial-state shift, which is on or near a site of its own, 3.9 Å from the nearest part of the defect", "neighbours_in_r²SCAN": "4 Ge at 2.40 Å", "against": "the line of Si in the perfect crystal", "shift_eV": {"r²SCAN": -0.37, "HSE06": -0.37, "PBEsol": -0.35}, "agreement_between_methods": "The three methods agree on the sign. They span 0.02 eV, or 6% of their mean size.", "parts_in_r²SCAN_eV": {"initial_state": -0.33, "screening": -0.04}, "alignment_and_images_included_in_r²SCAN_eV": -0.18, "reference_sites_in_r²SCAN": [{"neighbours": "4 Ge at 2.40 Å", "Bader_charge_e": 0.35}]}], "structure_in_r²SCAN": {"shape": "One Tc lies on a 4-fold site of Si, with 4 Ge at 2.39 Å.", "largest_force_eV_per_Å": 0.02, "primitive_cell_Å": ["2.7734 -2.7734 0.0000", "-2.7734 0.0000 -2.7734", "2.7734 2.7734 0.0000"], "supercell_matrix": [[3, 6, 3], [3, 0, 3], [3, 0, -3]], "nearest_image_Å": 16.6}, "run_times": ["r²SCAN relaxation in VASP, with core levels and a triplet's single point (216 atoms): 1,410 s on 16 vCPUs (AMD EPYC).", "r²SCAN relaxation of the perfect cell in VASP, with core levels (216 atoms): 697 s on 16 vCPUs (AMD EPYC).", "r²SCAN single point in VASP, and its Bader charges in critic2, 2 runs (216 atoms): 859 to 1,257 s each on 16 vCPUs (AMD EPYC).", "r²SCAN single points without a core hole and with each, in VASP, from a semilocal warm-up, 4 runs (216 atoms): 917 to 1,031 s each on 16 vCPUs (AMD EPYC, Intel Xeon).", "HSE06 single point without a core hole, in VASP, from a semilocal warm-up, 4 runs (216 atoms): 1,631 to 2,293 s each on 16 vCPUs (AMD EPYC, Intel Xeon).", "HSE06 single point with a core hole, in VASP, from a semilocal warm-up, 4 runs (216 atoms): 1,538 to 1,987 s each on 16 vCPUs (AMD EPYC, Intel Xeon).", "PBEsol single points without a core hole and with each, in VASP, from a semilocal warm-up, 4 runs (216 atoms): 280 to 776 s each on 16 vCPUs (AMD EPYC, Intel Xeon).", "PBEsol single point without a core hole, in VASP, from a semilocal warm-up (216 atoms): 227 s on 16 vCPUs (Intel Xeon)."]}